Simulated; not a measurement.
{"material": "amorphous Al₀.₆Ge₀.₄O₁.₇ on 4H-SiC", "family": "amorphous insulators on GaN and silicon carbide", "design": {"channel": "4H-SiC", "host": "Al", "guest": "Ge", "share": 0.4, "nitrogen": 0}, "what": "one cell of amorphous Al₀.₆Ge₀.₄O₁.₇", "formula": "Al26Ge17O73", "method": "Quenched from the melt with the learned potential PET-MAD, which also gave the vibrations, and relaxed with its cell in r²SCAN (our DFT code). The gap with vibrations is from one snapshot, so its difference from the gap at rest is noisy. A gap is at Γ. It passes over one filled level for every 20 anions, and up to as many empty ones that are spread over fewer than ten atoms. The optical permittivity is from r²SCAN in VASP.", "check_against_measurements": {"summary": "Barriers for holes were compared with 18 photoemission values from three groups, mostly of simple oxides on GaN. A change of insulator within one group's values was 0.63 eV off, against 1.03 eV for predicting no change, but among the metal oxides alone it was hardly better than predicting no change. Barriers for electrons failed the same check (1.6 eV off, no better than no change), and oxynitrides, the interface's own dipole and the other properties are unchecked.", "properties": {"barrier for holes": {"bar": "missed, with an error in a change of 0.63 eV, where 0.5 was allowed and predicting no change gives 1.03", "least_change_taken_as_resolved": "0.65 eV"}}, "failed": {"barrier for electrons": "an error in a change of 1.63 eV, against a bar of 0.50 and 1.60 for predicting no change"}}, "known_limit": "Against 12 measured cases on GaN and SiC, ten of this method's conduction edges were within about 0.8 eV, as often high as low. MgO's was about 3 eV too low, and that of an oxide of Al and Ti 1.5 eV too high. So a change in the barrier for electrons between insulators was no better than predicting none.", "caveats": ["By our own rule, a cell is partly crystallised if its cations' strongest Bragg peak is over half a perfect crystal's. Glassy ones have 0.15 to 0.4 of it, and some lie between.", "The hybrid's gaps of these glasses can miss those of real films by about 2 eV either way. Silica's is 9.9 eV against a measured 8.9 (Afanas'ev and Stesmans, 2000), and MgO's barriers on GaN are 2.3 eV for holes and 0.1 for electrons, against a measured 1.2 and 2.8 (Supardan and colleagues, 2019)."], "quench_ps": 14.1, "partly_crystallised": false, "density_g_cm3": 3.356, "optical_permittivity_zz": 2.629, "gap_ev": {"r2scan": 3.649, "hse06": 4.81, "dielectric_dependent_pbe0": 6.913, "dielectric_dependent_pbe0_with_vibrations": 6.841}, "cations": {"Al": {"anions_around": 4.462, "median_bond_angstrom": 1.816}, "Ge": {"anions_around": 4.059, "median_bond_angstrom": 1.759}}, "largest_force_left_ev_angstrom": 0.043, "structure_from_learned_potential": {"lattice_angstrom": [[11.517, 0.0, 0.0], [0.0, 11.517, 0.0], [0.0, 0.0, 11.517]], "sites_fractional": [["O", 0.0307, 0.7802, 0.0878], ["Al", 0.4028, 0.2285, 0.8685], ["O", 0.3152, 0.6131, 0.0938], ["O", 0.6984, 0.364, 0.5951], ["Al", 0.5836, 0.4591, 0.5459], ["O", 0.782, 0.7527, 0.7448], ["Ge", 0.0376, 0.6464, 0.0243], ["Ge", 0.9135, 0.6789, 0.7932], ["Ge", 0.4507, 0.5066, 0.7948], ["O", 0.2618, 0.2096, 0.7986], ["O", 0.5429, 0.4007, 0.2059], ["Al", 0.1873, 0.5826, 0.7834], ["O", 0.2891, 0.0429, 0.5687], ["Ge", 0.0128, 0.9638, 0.8111], ["O", 0.3897, 0.0207, 0.1882], ["Ge", 0.1042, 0.7354, 0.4005], ["Al", 0.3902, 0.7287, 0.3602], ["Al", 0.3673, 0.1678, 0.1751], ["O", 0.8197, 0.9756, 0.9916], ["Ge", 0.269, 0.9, 0.5318], ["O", 0.6302, 0.1075, 0.5681], ["O", 0.6688, 0.3587, 0.0233], ["O", 0.3409, 0.8675, 0.4038], ["O", 0.4809, 0.4899, 0.6503], ["O", 0.4396, 0.2035, 0.0269], ["Ge", 0.9035, 0.0531, 0.5154], ["O", 0.4825, 0.7024, 0.4801], ["O", 0.8011, 0.8471, 0.191], ["Ge", 0.4727, 0.7843, 0.6068], ["O", 0.0463, 0.6201, 0.7083], ["O", 0.8992, 0.9389, 0.6135], ["Ge", 0.8661, 0.724, 0.2466], ["O", 0.0187, 0.3543, 0.2436], ["O", 0.0147, 0.0396, 0.4158], ["O", 0.4211, 0.2581, 0.2885], ["O", 0.1563, 0.3345, 0.0409], ["O", 0.6828, 0.9821, 0.7604], ["Al", 0.7727, 0.8864, 0.6751], ["Ge", 0.7296, 0.8737, 0.0596], ["O", 0.0539, 0.9879, 0.1637], ["O", 0.6003, 0.9446, 0.093], ["Al", 0.5938, 0.2152, 0.0458], ["Al", 0.9426, 0.0533, 0.0659], ["O", 0.8108, 0.552, 0.7433], ["Al", 0.4168, 0.4255, 0.3026], ["Al", 0.2079, 0.1071, 0.6765], ["Ge", 0.5051, 0.9346, 0.2131], ["O", 0.5173, 0.9346, 0.5849], ["O", 0.7819, 0.0157, 0.4174], ["O", 0.4823, 0.1317, 0.7857], ["O", 0.8938, 0.6855, 0.544], ["Al", 0.7224, 0.2255, 0.5318], ["O", 0.0868, 0.547, 0.1346], ["O", 0.5587, 0.7378, 0.7185], ["Al", 0.1238, 0.8965, 0.0543], ["Al", 0.3073, 0.7051, 0.9661], ["O", 0.5923, 0.5653, 0.8467], ["O", 0.8587, 0.0688, 0.2088], ["O", 0.158, 0.6379, 0.9227], ["O", 0.0793, 0.5919, 0.4509], ["Al", 0.5735, 0.2801, 0.3065], ["Al", 0.9282, 0.4577, 0.173], ["O", 0.22, 0.4559, 0.7087], ["Al", 0.5565, 0.0482, 0.6903], ["Al", 0.7263, 0.0986, 0.2874], ["O", 0.9395, 0.4296, 0.5902], ["O", 0.5959, 0.9879, 0.3277], ["O", 0.4721, 0.7852, 0.234], ["O", 0.7835, 0.4301, 0.2263], ["O", 0.7046, 0.8368, 0.5368], ["O", 0.7129, 0.7592, 0.9671], ["Ge", 0.7526, 0.6974, 0.4905], ["O", 0.6715, 0.5923, 0.5654], ["Al", 0.4566, 0.6551, 0.1449], ["Al", 0.7689, 0.0576, 0.8657], ["O", 0.9851, 0.8142, 0.8212], ["O", 0.889, 0.6107, 0.1556], ["O", 0.2191, 0.1869, 0.1999], ["O", 0.3404, 0.6151, 0.8237], ["O", 0.9798, 0.8014, 0.3251], ["Al", 0.2233, 0.5731, 0.206], ["O", 0.1294, 0.8351, 0.5084], ["Al", 0.5959, 0.6675, 0.9614], ["Al", 0.6352, 0.9732, 0.4775], ["O", 0.221, 0.6932, 0.3087], ["Al", 0.6748, 0.635, 0.7241], ["O", 0.6985, 0.1662, 0.945], ["Al", 0.8238, 0.4046, 0.6907], ["O", 0.8133, 0.3155, 0.8074], ["O", 0.6942, 0.2248, 0.3815], ["O", 0.6274, 0.1782, 0.1893], ["O", 0.9262, 0.6111, 0.928], ["Ge", 0.0245, 0.3155, 0.9733], ["O", 0.4158, 0.5843, 0.2859], ["O", 0.2588, 0.4288, 0.256], ["Ge", 0.9885, 0.5668, 0.5704], ["O", 0.7562, 0.6746, 0.3431], ["O", 0.1337, 0.9899, 0.7299], ["O", 0.6018, 0.5932, 0.1013], ["O", 0.4277, 0.3789, 0.8671], ["Ge", 0.157, 0.3207, 0.1972], ["O", 0.0494, 0.352, 0.8303], ["O", 0.1302, 0.2276, 0.6239], ["Al", 0.9671, 0.9822, 0.2866], ["O", 0.0518, 0.9955, 0.9584], ["O", 0.9007, 0.0633, 0.797], ["Al", 0.7959, 0.2974, 0.9518], ["O", 0.929, 0.1955, 0.0012], ["O", 0.4631, 0.7236, 0.9985], ["O", 0.3253, 0.8047, 0.6416], ["Ge", 0.6655, 0.4587, 0.1413], ["O", 0.5237, 0.4001, 0.4198], ["O", 0.9076, 0.4029, 0.025], ["Ge", 0.164, 0.3198, 0.7353], ["O", 0.8639, 0.1879, 0.5658], ["O", 0.2511, 0.8395, 0.0053]]}, "structure_after_r2scan": {"lattice_angstrom": [[11.361, -0.061, -0.163], [-0.061, 11.518, -0.38], [-0.163, -0.38, 11.752]], "sites_fractional": [["O", 0.0355, 0.7805, 0.09], ["Al", 0.404, 0.2389, 0.8654], ["O", 0.3105, 0.6202, 0.0957], ["O", 0.6948, 0.3671, 0.5951], ["Al", 0.5809, 0.4622, 0.5468], ["O", 0.7948, 0.7657, 0.7439], ["Ge", 0.0403, 0.6463, 0.0216], ["Ge", 0.9181, 0.6798, 0.7953], ["Ge", 0.4525, 0.5122, 0.793], ["O", 0.2586, 0.2174, 0.799], ["O", 0.5498, 0.4022, 0.2106], ["Al", 0.1866, 0.5818, 0.7839], ["O", 0.2863, 0.0413, 0.5759], ["Ge", 0.026, 0.9515, 0.824], ["O", 0.3896, 0.02, 0.1727], ["Ge", 0.1062, 0.7151, 0.4139], ["Al", 0.3891, 0.7286, 0.3598], ["Al", 0.3673, 0.1668, 0.16], ["O", 0.8194, 0.975, 0.0024], ["Ge", 0.2692, 0.8975, 0.5324], ["O", 0.6381, 0.1082, 0.5706], ["O", 0.6664, 0.3578, 0.0266], ["O", 0.3353, 0.8675, 0.4033], ["O", 0.4786, 0.4904, 0.6507], ["O", 0.4385, 0.2074, 0.02], ["Ge", 0.9089, 0.0533, 0.5038], ["O", 0.485, 0.7054, 0.4764], ["O", 0.83, 0.8561, 0.2069], ["Ge", 0.4779, 0.79, 0.6044], ["O", 0.0461, 0.6165, 0.7096], ["O", 0.9073, 0.9433, 0.5948], ["Ge", 0.8629, 0.7156, 0.2567], ["O", 0.0206, 0.3539, 0.2272], ["O", 0.0132, 0.0312, 0.4015], ["O", 0.4164, 0.2628, 0.2762], ["O", 0.1566, 0.3387, 0.0304], ["O", 0.6744, 0.9838, 0.7591], ["Al", 0.7947, 0.9062, 0.684], ["Ge", 0.7431, 0.8744, 0.0788], ["O", 0.0441, 0.9917, 0.1653], ["O", 0.6106, 0.9376, 0.1136], ["Al", 0.5938, 0.2167, 0.0484], ["Al", 0.9442, 0.0647, 0.0694], ["O", 0.8081, 0.5596, 0.742], ["Al", 0.4174, 0.4299, 0.2963], ["Al", 0.2061, 0.1056, 0.683], ["Ge", 0.4991, 0.9346, 0.2171], ["O", 0.5172, 0.9385, 0.5784], ["O", 0.7804, 0.0146, 0.4055], ["O", 0.4819, 0.1428, 0.7783], ["O", 0.8938, 0.6733, 0.5361], ["Al", 0.7239, 0.227, 0.5314], ["O", 0.0795, 0.5497, 0.1323], ["O", 0.5593, 0.7461, 0.7174], ["Al", 0.124, 0.9, 0.0613], ["Al", 0.3087, 0.7066, 0.971], ["O", 0.5959, 0.5779, 0.8434], ["O", 0.8488, 0.0835, 0.2048], ["O", 0.1601, 0.6281, 0.9259], ["O", 0.0881, 0.5749, 0.4658], ["Al", 0.57, 0.2839, 0.3071], ["Al", 0.9317, 0.4615, 0.1648], ["O", 0.2172, 0.4517, 0.7096], ["Al", 0.5574, 0.0552, 0.6856], ["Al", 0.7173, 0.1018, 0.287], ["O", 0.9351, 0.4229, 0.5975], ["O", 0.5836, 0.9967, 0.3345], ["O", 0.4676, 0.7873, 0.2377], ["O", 0.7925, 0.4281, 0.227], ["O", 0.7097, 0.8422, 0.5408], ["O", 0.7238, 0.7555, 0.9857], ["Ge", 0.7487, 0.7, 0.4921], ["O", 0.6691, 0.5973, 0.5659], ["Al", 0.458, 0.6539, 0.1467], ["Al", 0.7596, 0.0414, 0.8781], ["O", 0.0137, 0.8022, 0.8306], ["O", 0.8731, 0.6097, 0.1507], ["O", 0.2156, 0.1827, 0.1738], ["O", 0.3407, 0.62, 0.8243], ["O", 0.9877, 0.7678, 0.3331], ["Al", 0.2227, 0.5728, 0.2016], ["O", 0.1291, 0.8264, 0.5165], ["Al", 0.603, 0.6645, 0.9723], ["Al", 0.6383, 0.9726, 0.4773], ["O", 0.2236, 0.6772, 0.3219], ["Al", 0.6768, 0.6494, 0.7243], ["O", 0.6967, 0.1626, 0.9473], ["Al", 0.8188, 0.4082, 0.6956], ["O", 0.8003, 0.3195, 0.8049], ["O", 0.6866, 0.2263, 0.3851], ["O", 0.6208, 0.1787, 0.1885], ["O", 0.9241, 0.6125, 0.9254], ["Ge", 0.0214, 0.3159, 0.9631], ["O", 0.4212, 0.5856, 0.2792], ["O", 0.2607, 0.4303, 0.2421], ["Ge", 0.9859, 0.5574, 0.5721], ["O", 0.7427, 0.6847, 0.3433], ["O", 0.1361, 0.9934, 0.7423], ["O", 0.6036, 0.5898, 0.1043], ["O", 0.4325, 0.3899, 0.8673], ["Ge", 0.1589, 0.3189, 0.1816], ["O", 0.0407, 0.3527, 0.825], ["O", 0.1205, 0.2157, 0.6266], ["Al", 0.9442, 0.9837, 0.2745], ["O", 0.0563, 0.0005, 0.9668], ["O", 0.8831, 0.0036, 0.7975], ["Al", 0.7878, 0.2989, 0.9453], ["O", 0.9284, 0.1921, 0.9858], ["O", 0.4675, 0.7194, 0.0071], ["O", 0.3298, 0.8079, 0.6378], ["Ge", 0.6703, 0.4603, 0.1476], ["O", 0.5185, 0.4051, 0.4179], ["O", 0.904, 0.4021, 0.0181], ["Ge", 0.1564, 0.319, 0.7329], ["O", 0.8686, 0.1895, 0.5577], ["O", 0.2505, 0.8422, 0.0071]]}, "run_times": ["r²SCAN and HSE06 on the channel's crystal in our DFT code (8 atoms): 8 s on 16 vCPUs (Intel Xeon).", "melt, quench and vibrations of the glass with PET-MAD, 6 runs (116 atoms): 2,377 to 3,209 s each on 4 vCPUs (AMD EPYC).", "r²SCAN relaxation of the glass in our DFT code, 6 runs (116 atoms): 170 to 387 s each on 16 vCPUs (AMD EPYC, Intel Xeon).", "levels of the glass in our DFT code, once with HSE06 and twice with dielectric-dependent PBE0, 6 runs (116 atoms): 204 to 743 s each on 16 vCPUs (AMD EPYC, Intel Xeon).", "melt and quench of the insulator on the channel with PET-MAD, 10 runs (288 atoms): 1,035 to 1,558 s each on 16 vCPUs (AMD EPYC).", "r²SCAN relaxation of the stack in our DFT code, 10 runs (384 atoms): 183 to 391 s each on 16 vCPUs (AMD EPYC, Intel Xeon)."]}